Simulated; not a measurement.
{"kind": "the pinning of a ferroelectric domain wall by a point defect", "material": "ZnO", "phase": "wurtzite (P6₃mc), whose non-polar parent has flat hexagonal layers. That phase is assumed, and needn't be the stable one, nor switch in practice", "condition": "on its own relaxed lattice", "wall": "180° wall on (10-10), the zigzag inversion boundary IDB*", "defect": "a vacancy of O, with a charge of +2", "site": "at (0.667, 0.333, 0) of the non-polar parent's cell", "method": "Plane-wave PAW DFT at 0 K, with no applied field and no zero-point energy, in our DFT code, whose builds are named with the runs below. The main method is r²SCAN+rVV10, on whose forces the structures were relaxed. The periodic cell has 216 sites and two walls, and is 25 Å long. Its vectors are held at the clean cell's, midway through a step. The defect repeats every 9.7 Å along the wall, one to 101 Å², and every energy is for that area. A uniform background balances its charge, with no correction. Its images make a charged sheet, whose field can attract a wall that is more polarisable than a domain. One wall was put at 4 places, 2.8 Å apart. At each, the defect began on its own site, wherever the switching had carried that, and its diffusion wasn't searched. Deep in a domain the defect lies 7.4 Å or more from either wall. Each time DFT relaxed it, the learned potential PET-MAD then relaxed 11 shaken copies, and DFT tried the lowest other forms that it found, and those from the wall's other places, if any. A wall's stated distance leaves out any slide or lean of under a fifth of a step. At its lowest place, the host's moves and any empty site count from a clean cell whose wall lies only about there, which can shift them by 0.1 Å or more. A climbing elastic band joins each place to the next. It began on the clean wall's path, and on another too where PET-MAD found a lower one from other orders of the moving rows. The wall was held flat, so that all the rows of atoms in one plane reverse together, and PET-MAD proposed the band's steps. A wall that moves row by row meets lower barriers. The values in r²SCAN, PBEsol, LDA and HSE06 are single points on the main method's structures, stretched to each one's own lattice, which tend to agree better than separate relaxations would. Our DFT code's energies are on a shifted 2×2×1 k-mesh, at a cutoff of 540 eV (510 in HSE06). Its search for lower electronic states was on for each of those points, which were closed shells, without spin.", "numerical_checks": "For 55 cases in AlN, GaN and ZnO, a cell of 1.5 or 2 times the area, with longer columns, changed 54 bindings by 0.012 eV on average (7% of their mean size, and 0.15 eV at most, though some under 0.04 eV rose by half or more), and one by 0.22 eV, or 46% (GaN's N vacancy with a charge of +3, which took another form in the wider cell). But the barrier through the defect, less the clean wall's, fell in 46 of the 47 that have one, on average by about 100% of its mean size, and in nine enough to change its sign. For three defects in PbTiO₃, at 2.25 times the area, those two changes were 27% and 87%. For six at HfO₂'s Pbca wall, at twice the area, they were 7% and 104%, and for a charged vacancy the second changed sign. At another of HfO₂'s (010) walls three bindings fell by 8 to 38%, most for a charged vacancy that had held the wall partway through a step. So barriers, and such bindings, hold only for the cell that is named. Other walls of fluorites, and the niobates, hadn't been compared so. In 16 cases VASP's bindings on the same structures differed by 4% on average. Three times as many shaken copies changed none of 15 defects in AlN, HfO₂ and PbTiO₃ by over 1 meV, but shakes can miss a lower form altogether. Only fluorites can have had such starts, and the method says if they did. ", "series": ["The 180° wall on (10-10), the zigzag inversion boundary IDB*, in ZnO, on its own relaxed lattice, with a defect at (0.667, 0.333, 0) of the non-polar parent's cell, in a supercell of 216 sites, changing the defect", "The 180° wall on (10-10), the zigzag inversion boundary IDB*, in ZnO, with a vacancy of O, with a charge of +2, at (0.667, 0.333, 0) of the non-polar parent's cell, changing the cell's width"], "lab_check": "No measured barrier or binding energy was found, nor any directly measured wall energy, so those are unchecked. The main method met five of six marks on walls' structure and gap, which were set beforehand. At GaN's (10-10) wall one domain's Ga layers lie 7.5 pm along c from the other's N layers, against a measured 8 ± 1 (7% less), and the wall expands by 4.7 pm, against 0 ± 4, which is the miss (1.7% of the planes' spacing; Labat et al., doi:10.1021/acsnano.5b03857). That plane is lower than (11-20), as is seen. The gap there is unchanged within 0.4%, where luminescence suggests a fall of 0.55% (arXiv:1607.04036). That met its mark only barely, so small changes of a gap shouldn't be trusted. In GaN with 31% Sc, the steps between facing columns are 2% larger for the metals, and 15% smaller for N, than those imaged in a film that its authors modelled at that share (arXiv:2312.08645).", "frame": "The wall lies in the xy plane, with the domain A above it and B below, and a step moves it upwards, so that B grows. From the non-polar parent, A's cations are shifted against its anions towards +x, and B's towards −x, and at a 90° wall both towards +z as well. A row is a line of atoms along x.", "meanings": "The binding energy is how far the lowest of the wall's places lies below the defect deep in the domain that it prefers. It's about zero or negative for a defect that repels the wall. The highest climb is the largest rise from any place to a later one as the wall passes, where steps beyond those calculated are taken to have the clean barrier.", "binding_energy_eV": {"r²SCAN+rVV10": 0.277, "r²SCAN": 0.262, "PBEsol": 0.252, "LDA": 0.277, "HSE06": 0.247}, "energy_deep_in_B_less_that_deep_in_A_eV": {"r²SCAN+rVV10": 0.0, "r²SCAN": 0.0, "PBEsol": 0.0, "LDA": 0.0, "HSE06": -0.001}, "clean_wall's_barrier_eV": {"r²SCAN+rVV10": 1.5, "r²SCAN": 1.477, "PBEsol": 1.46, "LDA": 1.59, "HSE06": 1.474}, "barrier_of_the_step_through_the_defect_upwards_and_downwards_eV": {"r²SCAN+rVV10": [0.851, 1.345], "r²SCAN": [0.861, 1.348], "PBEsol": [0.836, 1.295], "LDA": [0.901, 1.397], "HSE06": [0.895, 1.405]}, "highest_climb_to_pass_the_defect_upwards_and_downwards_eV": {"r²SCAN+rVV10": [1.889, 1.788], "r²SCAN": [1.85, 1.75], "PBEsol": [1.803, 1.719], "LDA": [1.969, 1.874], "HSE06": [1.851, 1.74]}, "agreement": "The methods agree on the sign of the defect's binding energy to the wall, and span 11% of the largest value. The methods agree on the sign of the barrier of the step through the defect, as the mean of its two directions, less the clean wall's, and span 27% of the largest value. The methods agree on the sign of the highest climb to pass the defect, in the harder direction, less the clean wall's barrier, and span 12% of the largest value.", "as_the_wall_passes": {"states": ["defect deep in A", "wall 4.7 Å below the defect", "top of band 1", "wall 1.9 Å below the defect", "top of band 2", "wall 0.9 Å above the defect", "top of band 3", "wall 3.7 Å above the defect", "defect deep in B"], "energies_eV": {"r²SCAN+rVV10": [0.0, 0.042, 1.51, 0.217, 1.068, -0.277, 1.612, -0.064, 0.0], "r²SCAN": [0.0, 0.04, 1.488, 0.225, 1.086, -0.262, 1.588, -0.068, 0.0], "PBEsol": [0.0, 0.038, 1.467, 0.207, 1.044, -0.252, 1.552, -0.064, 0.0], "LDA": [0.0, 0.042, 1.596, 0.218, 1.119, -0.277, 1.692, -0.062, 0.0], "HSE06": [0.0, 0.038, 1.491, 0.262, 1.157, -0.248, 1.603, -0.078, -0.001]}}, "in_r²SCAN+rVV10": {"clean_wall_energy_mJ_per_m2": 185, "single_domain": {"lattice_Å": {"a": 3.226, "c": 5.195}, "change_of_polarisation_as_the_wall_passes_by_Berry_phases_µC_per_cm2": 170.3}, "deep_in_A": {"a vacancy of O": {"distances_of_the_nearest_counter_ions_from_the_empty_site_Å": [2.36, 2.41, 2.41, 2.46, 3.35]}, "furthest_move_of_a_host_atom": "Zn, by 0.49 Å"}, "deep_in_B": {"a vacancy of O": {"distances_of_the_nearest_counter_ions_from_the_empty_site_Å": [2.36, 2.41, 2.41, 2.46, 3.34]}, "furthest_move_of_a_host_atom": "Zn, by 0.49 Å"}, "at_the_lowest_of_the_wall's_places": {"a vacancy of O": {"distances_of_the_nearest_counter_ions_from_the_empty_site_Å": [2.36, 2.36, 2.39, 2.6, 3.27]}, "furthest_move_of_a_host_atom": "Zn, by 0.58 Å"}}, "from_the_last_filled_level_to_the_first_empty_one_on_the_k-mesh_deep_in_A_deep_in_B_and_at_the_lowest_place_eV": {"about": "The charged sheet bends the bands across this cell, which can narrow these by 1 eV or more, and in a squat cell its images can widen them. So they're neither the crystal's gap nor a lone defect's level.", "r²SCAN+rVV10": [1.32, 1.33, 1.32], "HSE06": [2.43, 2.43, 2.42], "with_the_walls_and_no_defect": {"r²SCAN+rVV10": 2.0, "HSE06": 3.25}}, "structure_in_r²SCAN+rVV10": {"about": "The atoms within 3.9 Å of the defect at the lowest of the wall's places, in Å from it.", "atoms": ["Zn -0.754 -1.929 -1.126", "Zn -0.754 1.930 -1.126", "Zn 0.215 0.000 2.379", "Zn 2.600 0.000 0.094", "O 2.071 0.000 1.924", "O 0.007 -3.203 0.025", "O 0.007 3.204 0.025", "O -2.619 -1.597 -0.929", "O -2.619 1.597 -0.929", "O 2.617 -1.615 -0.920", "O 2.617 1.616 -0.920", "O 0.025 -1.599 -2.800", "O 0.024 1.600 -2.799", "Zn -3.269 0.000 -0.022", "O -0.559 -1.625 2.890", "O -0.559 1.626 2.890", "O -3.129 0.000 1.914", "Zn 2.009 -1.606 -2.807", "Zn 2.009 1.607 -2.807", "Zn 0.056 -3.238 2.006", "Zn 0.056 3.239 2.006", "Zn 2.055 -3.227 0.004", "Zn 2.056 3.227 0.004", "Zn -0.616 0.001 -3.778"]}, "run_times": ["r²SCAN+rVV10 relaxation of the unit cell in our DFT code, with starts or steps proposed by the learned potential PET-MAD, and its Berry phases (4 atoms): 22 s on 8 vCPUs (AMD EPYC).", "r²SCAN+rVV10 relaxations and elastic bands of a clean wall in our DFT code, with starts or steps proposed by the learned potential PET-MAD (36 atoms): 310 s on 8 vCPUs (AMD EPYC).", "r²SCAN+rVV10 single points in our DFT code, with a search for lower electronic states (36 atoms): 49 s on 8 vCPUs (AMD EPYC).", "r²SCAN+rVV10 relaxations and elastic bands of the clean wall in the defect's cell, in our DFT code, with starts or steps proposed by the learned potential PET-MAD (216 atoms): 1,826 s on 32 vCPUs (AMD EPYC).", "r²SCAN+rVV10 relaxations of the defect with the wall at one place, in our DFT code, with starts or steps proposed by the learned potential PET-MAD, 6 runs (215 atoms): 277 to 682 s each on 16 vCPUs (AMD EPYC).", "r²SCAN+rVV10 relaxations in our DFT code, where the defect's forms at the wall's places differed, from each other's (215 atoms): 862 s on 16 vCPUs (AMD EPYC).", "r²SCAN+rVV10 elastic bands of one step of the wall, in our DFT code, with starts or steps proposed by the learned potential PET-MAD, 3 runs (215 atoms): 1,380 to 1,976 s each on 16 vCPUs (AMD EPYC).", "r²SCAN+rVV10 single points in our DFT code, with a search for lower electronic states, 2 runs (215 to 216 atoms): 296 to 597 s each on 16 vCPUs (AMD EPYC).", "r²SCAN relaxation of the unit cell in our DFT code, with starts or steps proposed by the learned potential PET-MAD, and its Berry phases (4 atoms): 23 s on 8 vCPUs (AMD EPYC).", "r²SCAN single points in our DFT code, with a search for lower electronic states, 2 runs (215 to 216 atoms): 309 to 524 s each on 16 vCPUs (AMD EPYC).", "PBEsol relaxation of the unit cell in our DFT code, with starts or steps proposed by the learned potential PET-MAD, and its Berry phases (4 atoms): 19 s on 8 vCPUs (AMD EPYC).", "PBEsol single points in our DFT code, with a search for lower electronic states, 2 runs (215 to 216 atoms): 269 to 445 s each on 16 vCPUs (AMD EPYC).", "LDA relaxation of the unit cell in our DFT code, with starts or steps proposed by the learned potential PET-MAD, and its Berry phases (4 atoms): 22 s on 8 vCPUs (AMD EPYC).", "LDA single points in our DFT code, with a search for lower electronic states, 2 runs (215 to 216 atoms): 228 to 433 s each on 16 vCPUs (AMD EPYC).", "HSE06 relaxation of the unit cell in our DFT code, with starts or steps proposed by the learned potential PET-MAD (4 atoms): 25 s on 8 vCPUs (AMD EPYC).", "HSE06 single points in our DFT code, with a search for lower electronic states, 2 runs (215 to 216 atoms): 111 to 196 s each on one H200."]}